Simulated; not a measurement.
{"formula": "Mg4SnN4", "space_group": "P-1", "property": "band gap", "method": {"name": "HSE06, without phonons or spin–orbit coupling, but for the values that name the coupling", "program": "dft", "known_error": "In our tests on 150 semiconductors to which it gave 1 to 4 eV, HSE06 missed the measured gap by 0.3 eV on average, and was up to about 1 eV too narrow in ionic ones."}, "notes": ["The change that spin–orbit coupling makes to the gap is from HSE06 made self-consistent with it."], "structure": {"cell": {"a": 5.537, "b": 5.578, "c": 8.358, "alpha": 70.9, "beta": 83.19, "gamma": 68.42}, "sites": [["Mg", "2i", 0.2235, 0.3318, 0.2826], ["Mg", "2i", 0.2361, 0.5594, 0.9271], ["Mg", "2i", 0.2396, 0.989, 0.0808], ["Mg", "2i", 0.2525, 0.7436, 0.5012], ["Sn", "2i", 0.229, 0.1166, 0.7173], ["N", "2i", 0.0024, 0.0922, 0.3038], ["N", "2i", 0.0074, 0.3116, 0.8849], ["N", "2i", 0.3457, 0.3399, 0.5016], ["N", "2i", 0.4973, 0.8, 0.8975]], "relaxed_in": "r²SCAN", "starting_structure": "a calculated one from the Alexandria database"}, "values": {"band_gap_eV": 1.74, "gap_type": "direct", "valence_top_at": "Γ", "conduction_bottom_at": "Γ", "least_direct_gap_eV": 1.74, "band_gap_with_spin_orbit_eV": 1.74, "least_direct_gap_with_spin_orbit_eV": 1.74}, "ground_state": {"method": "r²SCAN", "program": "dft", "energy_above_hull_meV_per_atom": 61, "band_gap_eV": 1.17, "band_gap_with_spin_orbit_eV": 1.17, "magnetic_order": "none"}, "run_times": {"this_property": ["HSE06 single point with band energies (18 atoms, 75 k-points, bands at 7 k-points): 35 s on 16 vCPUs (AMD EPYC).", "HSE06 single point (18 atoms, 18 k-points): 10 s on 16 vCPUs (AMD EPYC).", "HSE06+SOC single point (18 atoms, 18 k-points): 57 s on 16 vCPUs (AMD EPYC).", "Together these used 27 vCPU-minutes."]}}